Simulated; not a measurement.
{"formula": "PbSe2", "space_group": "I4/mcm", "property": "Bader charges", "method": {"name": "r²SCAN+rVV10, with Bader's analysis of the density", "program": "our DFT code", "known_error": "In our tests on over 100 crystals, our DFT code's and VASP's mean charges of an element differed by 0.01 e in the median, and by about 0.3 e at most, in perchlorates, where our DFT code's match a calculation with all the electrons."}, "notes": ["A Bader charge is not an oxidation state: in a salt it's usually smaller, and in an alloy it also counts how the atoms share the space.", "Our own script averages the atoms' charges, and gives any maximum of the density on a bond between two like atoms of a non-metal or metalloid to those atoms.", "Electrons between the atoms, as in an electride, count as an atom's unless the density has a maximum there.", "The values leave out spin–orbit coupling."], "caution": "The crystal's structure or ground state is in some doubt; see the notes after the results.", "structure": {"cell": {"a": 6.445, "c": 7.728}, "sites": [["Pb", "4a", 0, 0, 0.25], ["Se", "8h", 0.1303, 0.6303, 0]], "relaxed_in": "r²SCAN+rVV10", "starting_structure": "a calculated one from the Materials Project"}, "values": {"mean_charges_e": {"Pb": 0.97, "Se": -0.49}, "mean_basin_volumes_Å3": {"Pb": 24.4, "Se": 27.9}}, "ground_state": {"method": "r²SCAN+rVV10", "program": "our DFT code", "energy_above_hull_meV_per_atom": 31, "magnetic_order": "none"}, "notes_on_the_results": {"notes": ["The remaining notes are on the crystal's structure and ground state.", "The ground state's bands, in r²SCAN+rVV10, touch or overlap only slightly, and that functional can close a real gap."]}, "run_times": {"this_property": ["Our DFT code, r²SCAN+rVV10 single point with Bader charges (6 atoms, 576 k-points): 19 s on 4 vCPUs (AMD EPYC)."]}}